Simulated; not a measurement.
{"formula": "Hf2TiAlN", "space_group": "P4/mmm", "property": "orbital make-up of the electronic states", "method": {"name": "r²SCAN, with Löwdin's projections of the states", "program": "our DFT code", "known_error": "In our tests on 61 crystals, our DFT code and VASP agreed within 0.05 eV on a centre and 1 point on a share nine times in ten, but another choice of orbitals often changes a share by 10 to 60% of itself, and typically moves a centre by 0.1 eV, or by 0.3 for an early metal's d and 0.7 for a metal's p."}, "notes": ["Our DFT code projects the states on free atoms' orbitals, made orthogonal by Löwdin's method, and our own script averages over energy, so counts and shares are approximate.", "A shell's centre is the mean energy of the middle 80% of its filled states, over all its element's atoms, and its marks are the means around their 10% and 90% points. Its count includes its share of the bonds, so a formally empty shell has one too.", "What a shell has below the lowest energy that is counted, as in the 2s bands of N, O and F, is left out, so its count can be short.", "Energies are from the Fermi level, and states are counted down to −12 eV. A shell may have gaps between its marks, so its centre is a mean and needn't be a level. Weight in a distant band can pull a mark far out, and the centre too.", "Densities of states are of both spins, and are converged to about 5%, except beside narrow peaks and in dips. Those at the Fermi level are averaged over about 0.1 eV, so beside a steep edge they take in its tail.", "The rest of the states lies in shells that aren't named, such as most elements' outer s, or in no orbital, as between the atoms. Most metals' empty p shells aren't projected on, so their neighbours' counts and shares take in part of that weight.", "These states are calculated without spin–orbit coupling, which would split Hf 5d."], "caution": "The crystal's structure or ground state is in some doubt; see the notes after the results.", "structure": {"cell": {"a": 4.448, "c": 4.016}, "sites": [["Hf", "2e", 0, 0.5, 0.5], ["Ti", "1a", 0, 0, 0], ["Al", "1c", 0.5, 0.5, 0], ["N", "1b", 0, 0, 0.5]], "relaxed_in": "r²SCAN", "starting_structure": "a calculated one from the Alexandria database"}, "values": {"filled_shells": {"Hf 5d": {"electrons_per_atom": 3.0, "centre_eV": -2.68, "lower_mark_eV": -6.3, "upper_mark_eV": -0.5}, "Ti 3d": {"electrons_per_atom": 2.8, "centre_eV": -2.04, "lower_mark_eV": -6.0, "upper_mark_eV": -0.4}, "Al 3p": {"electrons_per_atom": 2.4, "centre_eV": -2.85, "lower_mark_eV": -5.2, "upper_mark_eV": -1.8}, "N 2p": {"electrons_per_atom": 4.1, "centre_eV": -5.66, "lower_mark_eV": -7.2, "upper_mark_eV": -4.1}}, "states_at_the_fermi_level_per_eV_per_atom": 0.29, "mean_states_per_eV_per_atom_in_ranges_from_the_fermi_level": {"−1.5 to 0 eV": 0.48, "−0.3 to 0 eV": 0.31, "0 to 0.3 eV": 0.54, "0 to 1.5 eV": 0.74}, "shares_at_the_fermi_level_percent": {"Hf 5d": 62, "Ti 3d": 17, "Al 3p": 6, "N 2p": 3, "the rest": 12}, "states_at_the_fermi_level_per_eV_per_atom_of_its_element": {"Hf 5d": 0.45, "Ti 3d": 0.25, "Al 3p": 0.08, "N 2p": 0.051}}, "ground_state": {"method": "r²SCAN", "program": "our DFT code", "energy_above_hull_meV_per_atom": 110, "magnetic_order": "antiferromagnetic"}, "notes_on_the_results": {"notes": ["Within 1.5 eV of the Fermi level the density of states, per eV and atom and averaged over about 0.1 eV, is highest (1.16) at +0.45 eV. It stays above half of that from +0.18 to +0.88 eV. Within 1.5 eV of the Fermi level it is lowest (0.23) at −0.10 eV.", "The remaining notes are on the crystal's structure and ground state.", "Only some starts reach its moments, and DFT often gives such a metal moments that the real one lacks, so this one's may not be real."]}, "run_times": {"this_property": ["Our DFT code, r²SCAN single point with density of states (10 atoms, 320 k-points, 1,800-point k-mesh for the density of states, spin-polarised): 39 s on 16 vCPUs (Intel Xeon)."]}}